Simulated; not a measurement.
{"material": "A free film of monoclinic (P2₁/c) Hf0.5Zr0.5O2 with (001) faces, 6 layers of cations thick, with its lattice free, bare", "series": ["A free film of monoclinic (P2₁/c) Hf0.5Zr0.5O2 with (001) faces, 6 layers of cations thick, bare. What changes is the strain.", "A free film of a compound in the phase monoclinic (P2₁/c) with (001) faces, 6 layers of cations thick, with its lattice free, bare. What changes is the compound.", "A free film of monoclinic (P2₁/c) Hf0.5Zr0.5O2 with (001) faces, with its lattice free, bare. What changes is the thickness.", "A free film of Hf0.5Zr0.5O2 with faces that come from the fluorite cube's {100}, 6 layers of cations thick, with its lattice free, bare. What changes is the phase and its face."], "method": "Plane-wave PAW DFT in VASP 6.6.1, with static nuclei and a 600 eV cutoff, on a neutral periodic film of Hf6Zr6O24 with 14 Å of vacuum and a dipole correction. It was cut from the crystal's r²SCAN+rVV10 structure (indexed on a cell of 5.109, 5.208 and 5.269 Å at 90.0°, 99.2° and 90.0°), with a face of 5.109 × 5.208 Å at 90.0°. Hf and Zr fill alternate planes, which cross the film. Energies are on a 2×2 k-mesh that is shifted off Γ. Levels are on a 2×2 one with Γ, which can miss a band's edge, and so are HSE06's energies, as differences from r²SCAN+rVV10's. One-shot HSE06 is HSE06's energy and levels on r²SCAN+rVV10's orbitals, without self-consistency. There is no vibrational energy, substrate or electrode. It began as the film that was found at that lattice with the help of the learned potential PET-MAD, whose search is in its own record, and r²SCAN+rVV10 then relaxed its atoms and its face's cell, with steps from PET-MAD. Areas are those before that, and its bonds are compared with the crystal's with that strain undone. Every atom was free, with no symmetry. The other functionals' values are single points on that structure and on its crystal's. By our own marks, a film keeps its phase if at most a twentieth of its middle layers' bonds break, as few are new, and as vectors they lie within 0.42 Å of the crystal's on average. A bond that moves by over 1.2 Å counts as broken.", "known_errors": ["r²SCAN+rVV10's bare surface energies, as means over Wulff shapes, against 17 measured on oxides, nearly all by calorimetry on powders: 28% off on average (our mark is 25%), and 7 are too large in size; the changes between them are 79% off (mark 50%), and 37 of 49 go the right way. This missed our marks. The measurements disagree too: monoclinic ZrO2 has 3.45 J/m² by its heat of solution (Radha et al., 2009), and 1.93 by that of adsorbing water (Drazin and Castro, 2015).", "r²SCAN+rVV10's shifts of the outer atoms, against 18 from diffraction on TiO2, Al2O3, MgO and ZnO: 64% off on average (our mark is 40%), and 12 are too large in size; 16 of 18 have the right sign. This missed our marks.", "The crystals' ionisation energies in HSE06, one-shot or self-consistent, against 9 from photoemission on oxides and GaN: 7% off on average (our mark is 10%), and 3 are too large in size; the changes between them are 71% off (mark 50%), and 24 of 27 go the right way. This missed our marks.", "A search with twice the effort, from another seed, found a lower form, by over 0.02 J/m², in 0 of 40 bare films that keep their phase. The largest gain was 0.00 J/m², or 0% of their mean surface energy.", "The records give the forms so found, but a film with no such start may have missed as much.", "In PBEsol, Quantum ESPRESSO's energies for each area differ from VASP's by 1.1% on average, in 82 of our bare films.", "On average over the 306 of our bare Hf0.5Zr0.5O2 films that had both, one-shot HSE06 differs from self-consistent HSE06 by 0.2% in the energy for each area, +0.05 eV (+0.6%) in the ionisation energy and +0.13 eV (+2.4%) in the gap."], "doubts": ["Some of these results are doubtful; see the notes after them."], "thickness_at_the_crystal's_density_nm": 1.56, "r²SCAN+rVV10_phase": "Of the 42 bonds that its middle has as cut, it has broken 8, and it has made 2 new. As vectors they lie 0.64 Å from the crystal's. The coordination there is 6.5. So it has left its phase, as it was cut. Of the compound's crystals that we calculated, each turned and strained to fit, the nearest to its middle is tetragonal (P4₂/nmc), with the atoms a root-mean-square 0.21 Å off, and the next is non-polar orthorhombic (Pbcn), at 0.44 Å. That is no close fit.", "energies": {"about": "The film's energy over that of its crystal, for the area of its two faces, so it's their mean.", "excess_energy_J_per_m2": {"r²SCAN+rVV10": 1.434, "r²SCAN": 1.202, "PBEsol": 1.125, "LDA": 1.369, "one-shot HSE06": 1.051, "HSE06": 1.05, "spread_as_percent_of_the_main_value": 27}, "the_compound's_usual_phase": "monoclinic (P2₁/c)", "the_film's_energy_over_that_phase's_crystal_meV_per_cation": {"r²SCAN+rVV10": 397.3, "r²SCAN": 333.0, "PBEsol": 311.4, "LDA": 379.1, "one-shot HSE06": 291.0, "HSE06": 290.6}, "its_own_crystal's_part_of_that_meV_per_cation": {"r²SCAN+rVV10": 0.4, "r²SCAN": 0.3, "PBEsol": 0.1, "LDA": 0.3, "one-shot HSE06": 0.1, "HSE06": 0.1}}, "r²SCAN+rVV10_stress": {"principal_strains_percent": [6.17, -7.54], "energy_gained_by_freeing_the_lattice_meV_per_cation": 135.6}, "levels_eV": {"the_top's_vacuum_over_the_bottom's": {"r²SCAN+rVV10": 0.0, "r²SCAN": 0.0, "PBEsol": 0.0, "LDA": 0.0, "HSE06": 0.0}, "about_the_edges": "Against the vacuum beside each face. The film's own edges are its last filled and first empty levels, wherever in the film they lie.", "the_film's_own_edges": {"r²SCAN+rVV10": {"top": {"ionisation_energy": 8.32, "electron_affinity": 3.51}, "bottom": {"ionisation_energy": 8.33, "electron_affinity": 3.51}, "gap": 4.82}, "one-shot HSE06": {"top": {"ionisation_energy": 9.11, "electron_affinity": 3.02}, "bottom": {"ionisation_energy": 9.11, "electron_affinity": 3.02}, "gap": 6.09}, "HSE06": {"top": {"ionisation_energy": 9.09, "electron_affinity": 3.12}, "bottom": {"ionisation_energy": 9.09, "electron_affinity": 3.12}, "gap": 5.97}}}, "r²SCAN+rVV10_structure": {"about": "Coordinations are Hoppe's effective ones, with their weighted bond lengths. An anion's charge is Bader's, with its hydrogens'. A face's anions are those down to 1.2 Å under its outer layer of cations.", "space_group_within_0.05_A": "P-1", "its_cut_leaves_two_like_faces": true, "the_crystal": {"coordination": 6.7, "bond_A": 2.134, "bader_charge_e": 2.66, "anions": ["4 O on 3 cations at 2.09 Å, -1.31 e", "4 O on 4 cations at 2.20 Å, -1.36 e"]}, "layers_of_cations_from_the_top": {"coordination": [5.1, 6.2, 6.5, 6.5, 6.2, 5.1], "bond_A": [2.069, 2.112, 2.121, 2.121, 2.112, 2.069], "bader_charge_e": [2.61, 2.64, 2.65, 2.65, 2.64, 2.61]}, "spacings_between_them_A": [2.43, 2.857, 2.414, 2.857, 2.43], "their_changes_from_the_crystal's_percent": [-6.6, 9.8, -7.2, 9.8, -6.6], "each_face's_anions_and_any_foreign_ones_inside": {"top": ["2 O on 2 cations at 1.98 Å, -1.24 e", "2 O on 4 cations at 2.22 Å, -1.37 e"], "bottom": ["2 O on 2 cations at 1.98 Å, -1.24 e", "2 O on 4 cations at 2.22 Å, -1.37 e"]}, "cell_A": [[5.123, -0.349, 0.0], [-0.351, 5.122, 0.0], [0.0, 0.0, 29.1]], "fractional_positions": {"O": "0.9263 0.4217 0.7587; 0.4248 0.9133 0.7587; 0.9285 0.9199 0.6959; 0.4232 0.4145 0.6956; 0.9316 0.4168 0.6677; 0.4253 0.9122 0.6675; 0.9893 0.8573 0.6053; 0.4880 0.3512 0.6046; 0.0281 0.3187 0.5767; 0.5266 0.8129 0.5761; 0.0924 0.7544 0.5120; 0.5875 0.2519 0.5117; 0.0982 0.2484 0.4883; 0.5934 0.7459 0.4879; 0.1592 0.6875 0.4239; 0.6576 0.1817 0.4233; 0.1976 0.1492 0.3954; 0.6964 0.6431 0.3947; 0.2603 0.5882 0.3325; 0.7540 0.0835 0.3323; 0.2623 0.0859 0.3044; 0.7571 0.5805 0.3041; 0.2608 0.5872 0.2413; 0.7592 0.0787 0.2413", "Zr": "0.6760 0.1672 0.7242; 0.6732 0.6681 0.6393; 0.8449 0.9997 0.5418; 0.8409 0.5007 0.4582; 0.0125 0.8324 0.3607; 0.0096 0.3332 0.2758", "Hf": "0.1755 0.6674 0.7221; 0.1744 0.1705 0.6400; 0.3437 0.4979 0.5411; 0.3421 0.0025 0.4588; 0.5113 0.3299 0.3600; 0.5100 0.8329 0.2779"}}, "notes_on_the_results": {"doubts": ["This film has left the phase that it was cut from, so its values are those of what it became, and its energy for each area isn't that phase's surface energy. "]}, "run_times": ["a crystal's r²SCAN+rVV10 relaxation in VASP, with steps from PET-MAD, 6 runs (12 to 24 atoms): 246 to 776 s each on 16 vCPUs (AMD EPYC, Intel Xeon).", "a search of the faces with the learned potential PET-MAD, 2 runs (36 atoms): 219 to 323 s each on 16 vCPUs (AMD EPYC, Intel Xeon).", "a film's r²SCAN+rVV10 relaxation in VASP, with steps from PET-MAD, 4 runs (36 atoms): 720 to 2,185 s each on 16 vCPUs (AMD EPYC, Intel Xeon).", "relaxations with the learned potential PET-MAD (36 atoms): 45 s on 8 vCPUs (AMD EPYC).", "a film's single points in VASP, in r²SCAN+rVV10, r²SCAN, PBEsol and the LDA, with Bader's charges by critic2 (36 atoms): 822 s on 16 vCPUs (AMD EPYC).", "a film's one-shot HSE06 single point in VASP, after one in r²SCAN+rVV10 (36 atoms): 369 s on 16 vCPUs (Intel Xeon).", "a film's HSE06 single point in VASP, after one in r²SCAN+rVV10 (36 atoms): 1,974 s on 32 vCPUs (AMD EPYC).", "a crystal's single points in VASP, in r²SCAN+rVV10, r²SCAN, PBEsol and the LDA, with Bader's charges by critic2 (12 atoms): 230 s on 8 vCPUs (AMD EPYC).", "a crystal's one-shot HSE06 single point in VASP, after one in r²SCAN+rVV10, 3 runs (12 atoms): 151 to 210 s each on 8 vCPUs (AMD EPYC).", "a crystal's HSE06 single point in VASP, after one in r²SCAN+rVV10 (12 atoms): 619 s on 16 vCPUs (Intel Xeon).", "a crystal's single points in VASP, in r²SCAN+rVV10, r²SCAN, PBEsol and the LDA, with Bader's charges by critic2, 2 runs (12 atoms): 261 to 322 s each on 16 vCPUs (AMD EPYC).", "a crystal's HSE06 single point in VASP, after one in r²SCAN+rVV10, 2 runs (12 atoms): 861 to 929 s each on 32 vCPUs (AMD EPYC)."]}